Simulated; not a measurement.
{"fragment": "CH3", "formula": "CH3", "covered_by": "O*, 12 in the cell, or 10.7 a nm²", "face": "Mo(110)", "about": "Part of a network of reactions for the thermal atomic layer deposition of Mo on itself. The slab was cut from the crystal at rev-vdW-DF2's lattice (a = 3.149 Å), and is 6.7 Å thick, with its lowest 50% of atoms held. In rev-vdW-DF2's tests of this slab with Cl, CO and an adatom, a finer k-mesh than the energies' moved an energy of adsorption by up to 0.03 eV (1.5%), a wider cell (where the site was the same) by 0.02 eV (0.8%), and more held layers by 0.02 eV (0.9%), where the percentages are of those energies' mean size. ", "method": "Plane-wave PAW DFT in our DFT code. rev-vdW-DF2 made the structures and vibrations, from starts that learned potentials proposed, and r²SCAN+rVV10, optB88-vdW and RPBE are single points on those structures. optB88-vdW is close kin to rev-vdW-DF2, so their agreement shows little. RPBE has no dispersion, so it binds large fragments too weakly, to the slab and to each other. A star marks what is adsorbed. Energies are electronic, with no zero-point energy unless they say so. PET-MAD ran with D3 dispersion. The slab is Mo64, with its lowest 32 atoms held, in a cell of 1.12 nm² by 22.5 Å, with a dipole correction. Its k-mesh is 2×2 shifted for structures and 3×3 for energies, which are extrapolated from a Gaussian smearing of 0.2 eV. Each energy had a search for lower electronic states. rev-vdW-DF2's also tested for a magnet, and the other methods have spin only where it found one. In a bond or a structure the slab's atoms are marked (s) and the layer's (l), and z is from the slab's highest atom under the layer alone. Atoms count as bonded within 1.22 times the sum of their covalent radii plus 0.1 Å, and hollows of different stacking aren't told apart. Wavenumbers are with the slab held still, so by the reduced mass the stretch of a bond to one of its atoms is too low, by up to about half where that atom is much the lighter. The layer is held still too, so the stretch of a heavy atom's bond to one of its light atoms can be several times too low. The layer's copies are spectators, and whatever the equation names is added to them. Every structure has that same count, which stay whole on the slab but are arranged anew, and its energy is taken against the layer alone, as its own search arranged it, which needn't be the lowest way. What is added can squeeze the spectators into the rest of a small cell, which can cost more than on a wide face at this coverage. Only a metal atom that is added, bare or in a complex, may bond to spectators, and not if one of its ligands is their like. Any other bond to one counts as another species, and so as another step. Whether such a layer would form, or last at a process's temperature, isn't tested here.", "the_layer_alone_in_rev-vdW-DF2": {"copies_by_their_bonds": {"O to 3 Mo": 11, "O to 4 Mo": 1}}, "known_errors": ["Against 9 binding energies of H, O and small molecules on Ru, Rh and Ir, derived from measurements, the mean absolute error was 0.33 eV (29% of the mean size) in rev-vdW-DF2, 0.49 (43%) in r²SCAN+rVV10, 0.33 (29%) in optB88-vdW and 0.29 (25%) in RPBE. In rev-vdW-DF2, all of them were too strong. RPBE's error is mostly that of NH₃ and two alkanes, which it binds too weakly or not at all. In rev-vdW-DF2, 7 differences between them of over 0.2 eV (0.61 on average) were 25% off, and 100% had the right sign. So rev-vdW-DF2 missed our pass mark (0.2 eV and 25%, with differences under 50% off and 85% right in sign). Trends between faces are barely tested. No measured case had a halogen, a precursor or a large ligand, or was on Mo or a compound.", "That check is of clean faces. Among spectators only two values were checked, water's binding among O on Ru and CO's barrier to burning among O on Rh (with 0.44 of a layer, against the measured 0.5), and the mean absolute error was 0.18 eV (20% of the mean size) in rev-vdW-DF2, 0.33 (37%) in r²SCAN+rVV10, 0.18 (21%) in optB88-vdW and 0.27 (30%) in RPBE. These are too few for a pass.", "A lower arrangement may exist. A fragment that is no step's reactant has seldom had such a start.", "Of 161 random states and tops on covered faces, a search twice as long from another seed found one lower by over 0.1 eV for 29 (18%), by 1.12 eV at most, and only a higher one for 25. It found one for 1 of the 2 that had none.", "In 14 random cases with no spin in the narrower cells, VASP's r²SCAN+rVV10 gave the saddles' heights over their two ends within 0.008 eV of this program's on average (1.0% of their mean size), and 0.04 eV at worst."], "search": "The learned potential PET-MAD relaxed 72 starts, and then 48 changes to the lowest. Some were set aside, as it bonded to a spectator (18 starts). Another learned potential relaxed the lowest again. DFT relaxed 5 of the proposed structures.", "reaction": "CH3(g) → CH3*", "its_energy_eV": {"covered": {"rev-vdW-DF2": -2.38, "r²SCAN+rVV10": -2.34, "optB88-vdW": -2.28, "RPBE": -1.66, "range": "0.72 eV, 33% of their mean size (0.10 eV without RPBE)", "signs": "agree"}, "clean": {"rev-vdW-DF2": -2.68, "r²SCAN+rVV10": -2.65, "optB88-vdW": -2.58, "RPBE": -2.04}}, "rise_from_the_clean_face_eV": {"rev-vdW-DF2": 0.3, "r²SCAN+rVV10": 0.31, "optB88-vdW": 0.29, "RPBE": 0.38, "range": "0.09 eV, 28% of their mean size (0.02 eV without RPBE)", "signs": "agree"}, "in_rev-vdW-DF2": {"bonded": "C to 3 Mo", "bonded_on_the_clean_face": "C to 3 Mo", "bonds_to_the_slab_Å": {"C1–Mo(s)": [2.3, 2.55, 2.55]}, "own_bonds_Å": {"C1–H2": 1.11, "C1–H3": 1.11, "C1–H4": 1.11}, "bader_charge_e": -0.36, "bader_charges_e": {"C1": -0.53, "H2": 0.06, "H3": 0.05, "H4": 0.05}, "work_function_eV": {"the_layer_alone": 5.94, "with_it": 5.76}, "wavenumbers_cm-1": "186 230 318 376 530 606 1233 1338 1352 2856 2911 2919", "to_the_nearest_spectators_Å": ["H2–O(l) 2.41", "H3–O(l) 2.43", "H2–O(l) 2.57"], "structure_Å": "C1 0.00 0.00 1.71; H2 -0.07 -1.02 2.15; H3 0.94 0.41 2.12; H4 -0.81 0.58 2.19; Mo(s) -0.14 -1.83 -0.07; Mo(s) -1.04 0.72 -0.22; Mo(s) 1.66 0.72 -0.08; O(l) 1.18 -2.80 1.11; O(l) 3.04 -0.18 1.06; O(l) -1.53 -2.84 1.08"}, "run_times": ["a search for a fragment's layers with the learned potential PET-MAD (89 atoms): 1,288 s on 16 vCPUs (AMD EPYC).", "anneals by molecular dynamics, and relaxations with a learned potential, and not DFT (76 atoms): 125 s on one shared H100.", "relaxations with a learned potential, and not DFT, 2 runs (76 to 80 atoms): 2 s each on one shared H100.", "rev-vdW-DF2 relaxation of a slab in our DFT code, 10 runs (76 to 80 atoms): 40 to 267 s each on 16 vCPUs (AMD EPYC, Intel Xeon).", "rev-vdW-DF2 single point on a slab in our DFT code, with a search for lower electronic states, 3 runs (76 to 80 atoms): 17 to 740 s each on 16 vCPUs (AMD EPYC, Intel Xeon).", "a search for a fragment's poses with the learned potential PET-MAD (68 atoms): 51 s on 16 vCPUs (AMD EPYC).", "a search for a fragment's poses among spectators with the learned potential PET-MAD (80 atoms): 264 s on 16 vCPUs (AMD EPYC).", "r²SCAN+rVV10 single point on a slab in our DFT code, with a search for lower electronic states, 2 runs (76 to 80 atoms): 117 to 218 s each on 16 vCPUs (AMD EPYC).", "optB88-vdW single point on a slab in our DFT code, with a search for lower electronic states, 2 runs (76 to 80 atoms): 35 to 138 s each on 16 vCPUs (AMD EPYC, Intel Xeon).", "RPBE single point on a slab in our DFT code, with a search for lower electronic states, 2 runs (76 to 80 atoms): 31 to 51 s each on 16 vCPUs (AMD EPYC, Intel Xeon).", "rev-vdW-DF2 force constants of an adsorbate by finite differences in our DFT code (80 atoms): 580 s on 16 vCPUs (Intel Xeon)."]}